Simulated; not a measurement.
{"film": "amorphous In–Ga–Zn oxide (In:Ga:Zn = 2:3:1)", "defect": "one added H", "method": "Plane-wave PAW DFT in VASP 6.6.1, with the potentials In_d, Ga_d_GW, Zn, O and H, at 450 eV, in a periodic amorphous cell of about 72 metal atoms, made self-consistent at the one k-point (¼, ¼, ¼). Each run begins with a rough one in PBEsol, which in a charged cell gives a BRMIX warning, as it starts from neutral atoms. Every run is a single point at a structure that r²SCAN relaxed in our DFT code, in a cell that a learned potential had quenched. A defect's structure is a minimum from a search about one site. It needn't be the lowest there, nor its charge the stable one. The cell has one defect for about 100 O, and a uniform background cancels any charge. Its O are matched to the perfect film's by the least movement, which also names any vacant site, and a distance from the defect is from the nearest of that site and its H. r²SCAN and LAK are meta-GGAs, and HSE06 is a screened hybrid. A shift is a core electron's binding energy, as XPS sees it, less its element's mean in the perfect cell. An initial-state shift has no hole, and is that of the depth of r²SCAN's 1s level, for the metals too. A shift with the hole comes from the cost in total energy of taking an electron from one atom's O 1s, In 3d, Ga 2p or Zn 2p shell and out of the cell, while the valence electrons relax, without spin, and the atoms and the other core electrons are held. That cost less the 1s level's depth is set against its mean over eight O, or two atoms of that metal, drawn at random from the perfect cell, and the difference is added to the initial-state shift. A defect's cell is aligned with the perfect one on the levels of the half of the atoms that lie furthest from the defect. The atoms described are any hydroxyl's O, the nearest metal to any H on metal and, where electrons are trapped, the nearby metal or pair of metals whose spheres gain most s electrons in r²SCAN. Beside an H, those must also match the metals that hold the electrons in our DFT code. If that leaves no O or no metal, the most changed one is added, which is that within 4 Å whose 1s level the defect moves most, up or down. In, Ga and Zn count as bonded to O within 2.65, 2.35 and 2.5 Å, and to H within 2.45, 2.2 and 2.25, and H to O within 1.3.", "film's_making": "The film is modelled by 8 cubic, periodic and stoichiometric cells of 174 atoms, with no surface and no hydrogen of their own. A learned potential cooled each from a melt, at 10 K/ps from 1,900 to 700 K, at no pressure. r²SCAN relaxed the cells to zero pressure, though a cube keeps a shear stress of about 1 GPa, and aged them: it put a vacancy (neutral, and +2) or a proton at each O, or a hydride beside each metal atom, relaxed, undid that and relaxed again, and kept any form that was over 0.04 eV lower with no O–O or metal–metal bond. A wider search can still find lower ones. A sputtered or ALD film isn't made so, and its structure may differ.", "known_errors": "An initial-state shift can have the wrong sign beside a defect: in our first 450 or so defects, r²SCAN's hole added 0.4 to 1.0 eV at a hydroxyl, and took 0.3 to 1.0 eV from a metal with trapped electrons, 0.2 ± 0.1 from a hydride's metal and 0.1 ± 0.2 from an O beside a vacancy. Beside a charged defect that was alone, with no free carriers, the shifts would be roughly 0.2 eV higher for each positive charge and lower for each negative one, which can be 100% of them, and that isn't added. The few drawn atoms leave the zero of the shifts with a hole unsure by about 0.04 eV, or 8% of a shift of 0.5 eV. In five defects' cells, a cutoff of 600 eV or four k-points moved r²SCAN's shifts by at most 0.01 eV, or 2% of their mean size. Between gases, such shifts were within about 5% of those of PySCF with all electrons, though each metal had only two or three gases. No larger cell was tried, and no second code has repeated a film.", "lab_check": "Against hydroxyls' measured O 1s shifts in eight crystalline hydroxides and oxyhydroxides, r²SCAN's were 14% (0.16 eV) off on average, mostly too small, which passes our bar of 25%. LAK's and HSE06's were 12% off. In amorphous InGaZnO₄, ZnGa₂O₄ and ZnAl₂O₄, seven separations of O 1s from a metal's line, less the same in that metal's own oxide, were 92% (0.23 eV) off in r²SCAN, which misses that bar, though the sources themselves scatter by 0.1 to 0.3 eV. The shifts of metal–metal bonds in GaSe and InSe had the right sign and were 33% too small, but are too few for a test. No shift at a vacancy or a hydride was checked.", "series": "XPS shifts: added H atoms in amorphous In–Ga–Zn oxide (In:Ga:Zn = 2:3:1)", "cell": {"name": "cell 1, site 86", "atoms_with_no_defect": "In24 Ga36 Zn12 O102", "side_Å": 13.03, "film's_density_g/cm³": 5.81}, "charge": "−1", "hydrogen_is": "H on metal", "atoms_within_4_Å_of_the_defect_or_described_below,_by_their_numbers_in_this_cell,_xyz_in_Å": "H 174: 0.00 0.00 0.00; Zn 68: -1.19 1.00 0.14; Ga 32: 2.19 1.19 -0.56; O 73: 0.73 2.05 -1.40; O 138: -1.72 0.04 2.03; Ga 58: -0.64 -1.51 2.13; O 81: 2.69 -0.49 0.15; O 83: -1.15 -0.35 -2.50; O 119: 0.90 -0.63 2.77; O 103: 1.84 2.01 1.25; O 148: 0.33 -2.78 1.27; Ga 29: -0.26 -1.97 -2.40; O 152: -3.12 0.22 -0.27; Ga 52: 1.08 1.14 2.73; Zn 70: -0.11 1.18 -2.99; Zn 67: 2.16 -1.81 1.76; O 86: 1.30 -2.56 -1.69; O 160: 2.49 0.01 -2.29; O 72: -2.17 2.64 0.40; Ga 35: 2.88 -1.58 -1.38; O 135: -2.52 -2.32 1.44; Zn 69: -3.03 -0.74 -2.01; O 142: -0.38 2.26 2.97; O 121: -1.48 -3.12 -1.54; Ga 27: -3.47 -0.46 1.47", "about_this_form": ["This form came from a search for H on metal, which usually isn't the lowest at this charge: in r²SCAN a hydroxyl beside a metal–metal bond is often lower."], "atoms": [{"line": "O 1s of atom 83", "is": "the most changed O within 4 Å", "neighbours_(and_how_many_O_each_metal_has)": "Ga at 1.84 Å (4 O), Zn at 1.92 Å (4 O), Zn at 1.98 Å (4 O)", "from_the_defect_Å": 2.78, "in_the_perfect_film": "Ga at 1.88 Å (4 O), Zn at 1.96 Å (4 O), Zn at 2.09 Å (4 O), Zn at 2.11 Å (5 O)", "moved_from_there_Å": 0.71, "initial-state_shift_in_r²SCAN_eV": -0.02, "of_which_the_change_from_the_perfect_film_eV": -0.64, "shift_with_the_hole_eV": {"r²SCAN": -0.07, "LAK": -0.08, "HSE06": -0.08}}, {"line": "Zn 2p of atom 68", "is": "the nearest metal to an H on metal", "neighbours": "O at 1.93, 2.12 and 2.18 Å; H at 1.56 Å; nearest metal Ga at 3.01 Å", "from_the_defect_Å": 1.56, "in_the_perfect_film": "O at 1.95, 2.11, 2.11, 2.13 and 2.28 Å; nearest metal Zn at 3.03 Å", "moved_from_there_Å": 0.34, "initial-state_shift_in_r²SCAN_eV": 0.44, "of_which_the_change_from_the_perfect_film_eV": -0.15, "shift_with_the_hole_eV": {"r²SCAN": 0.19, "LAK": 0.2, "HSE06": 0.12}}], "other_atoms_within_4_Å": {"columns": "the atom (and its neighbours), its distance from the defect in Å, its initial-state shift in r²SCAN, and the change in that from the perfect film, in eV", "rows": ["Ga 32 (5 O) 2.56 -0.05 -0.16", "O 73 (Ga2Zn, was Ga2Zn2) 2.59 0.10 -0.61", "O 138 (Ga3Zn) 2.66 -0.13 -0.51", "Ga 58 (5 O) 2.69 -0.61 -0.08", "O 81 (Ga2Zn2) 2.73 -0.23 -0.10", "O 119 (Ga2Zn) 2.98 -0.61 -0.09", "O 103 (InGa2) 3.00 -0.04 -0.01", "O 148 (InGaZn) 3.07 -1.09 -0.06", "Ga 29 (4 O) 3.12 -0.12 -0.14", "O 152 (InGaZn2) 3.14 -0.14 0.01", "Ga 52 (4 O) 3.15 -0.37 -0.05", "Zn 70 (4 O) 3.22 -0.08 -0.47", "Zn 67 (6 O) 3.32 -0.89 -0.02", "O 86 (InGa2) 3.33 0.13 0.03", "O 160 (Ga3) 3.38 -0.18 -0.15", "O 72 (InGaZn) 3.45 -0.46 0.01", "Ga 35 (4 O) 3.56 0.11 -0.07", "O 135 (InGa3) 3.71 0.43 -0.20", "Zn 69 (4 O) 3.71 -0.13 -0.30", "O 142 (InGa2Zn) 3.75 -0.11 -0.17", "O 121 (InGa2) 3.78 0.29 -0.15", "Ga 27 (5 O) 3.80 -0.17 -0.19"]}, "initial-state_shifts_in_r²SCAN_of_the_cell's_102_O": {"mean_change_from_the_perfect_film_of_the_14_within_4_Å_eV": -0.19, "greatest_eV": {"here": 1.2, "at_the_same_sites_in_the_perfect_film": 1.22}, "number_over_+0.8_eV": {"here": 4, "at_the_same_sites_in_the_perfect_film": 3}}, "rough_addition_to_the_shifts_beside_the_defect_if_it_were_alone,_with_no_background_or_free_carriers,_as_a_point_charge_in_the_film's_calculated_static_permittivity_eV": -0.2, "mean_seconds_for_one_hole_on_16_vCPUs,_with_the_last_two_starting_from_r²SCAN's_orbitals": {"the start in PBEsol": 299, "r²SCAN": 502, "LAK": 678, "HSE06": 3132}, "run_times": ["r²SCAN ground state, with core levels and field gradients, in VASP, 2 runs (174 to 175 atoms): 530 to 563 s each on 16 vCPUs (AMD EPYC).", "single points with a core hole in r²SCAN, then LAK, then HSE06, in VASP, 2 runs (175 atoms): 4,322 to 4,903 s each on 16 vCPUs (Intel Xeon).", "LAK ground state, with core levels and field gradients, in VASP (175 atoms): 661 s on 16 vCPUs (AMD EPYC).", "HSE06 ground state, with core levels and field gradients, in VASP (175 atoms): 4,083 s on 16 vCPUs (AMD EPYC)."]}